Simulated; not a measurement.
{"formula": "La2HgOsO8", "space_group": "C2/m", "property": "effective masses", "method": {"name": "r²SCAN without spin–orbit coupling or phonons, as the bare bands' conductivity masses, averaged over each edge's carriers at 300 K", "program": "The DFT code and BoltzTraP2 26.3.1"}, "notes": ["A carrier's mass is the harmonic mean over directions.", "The distance to the next band is the least at one k-point, among the states within 0.1 eV of the edge.", "Spin–orbit coupling on its heavy atoms can change the masses markedly.", "Coordinates of k are in the reciprocal axes of the conventional cell.", "The remaining notes are on the crystal's structure and ground state.", "The gap in r²SCAN is typically 20 to 30% too narrow, by our tests."], "caution": "Some of these results are doubtful; see the notes after them.", "values": {"electron_mass_mₑ": 1.4, "electron_masses_by_direction_mₑ": {"along b": 1.2, "at 3° from [101]": 1.2, "at 13° from [10−1]": 1.8}, "electron_density_of_states_mass_mₑ": 2.4, "effective_density_of_conduction_states_at_300_K_per_cm3": 9.5e+19, "conduction_bottom_at": "zone-boundary point k = (0.5, 0.5, −0.5)", "distance_to_the_next_conduction_band_eV": 0.27, "hole_mass_mₑ": 3.4, "hole_masses_by_direction_mₑ": {"along b": 2.5, "at 10° from [10−1]": 2.8, "at 20° from [101]": 9.1}, "hole_density_of_states_mass_mₑ": 3.9, "effective_density_of_valence_states_at_300_K_per_cm3": 1.9e+20, "valence_top_at": "Γ", "distance_to_the_next_valence_band_eV": 0.18}, "structure": {"cell": {"a": 6.559, "b": 7.098, "c": 7.758, "beta": 95.07}, "sites": [["La", "4i", 0.4466, 0, 0.7496], ["Hg", "2a", 0, 0, 0], ["Os", "2c", 0, 0, 0.5], ["O", "4i", 0.2697, 0, 0.4539], ["O", "4i", 0.3015, 0, 0.019], ["O", "8j", 0.0622, 0.1798, 0.6703]], "relaxed_in": "r²SCAN", "starting_structure": "a calculated one from the Alexandria database"}, "ground_state": {"method": "r²SCAN", "program": "dft", "energy_above_hull_meV_per_atom": 24, "magnetic_order": "none"}, "notes_on_the_results": {"on_the_method": {"known_error": "We have no test on bands as narrow as its holes', whose masses depend strongly on the functional, and whose real carriers often hop as small polarons."}}, "run_times": {"this_property": ["r²SCAN single point with band energies, 5 runs (12 atoms, 75 k-points): from 8 s (bands at 292 k-points) to 13 s (bands at 320 k-points) on 16 vCPUs (Intel Xeon), summing to 53 s.", "BoltzTraP2, band interpolation and Boltzmann transport (12 atoms, 6 bands, 610 irreducible k-points): 9 s on 4 vCPUs (AMD EPYC).", "Together these used 15 vCPU-minutes."]}}